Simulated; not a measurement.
{"formula": "Zr5In4", "space_group": "P6_3/mcm", "property": "relaxed structure and formation energy", "method": {"name": "r²SCAN", "program": "dft", "known_error": "On alloys and other crystals with few anions or none in our tests, it missed measured formation enthalpies by 0.05 eV per atom and volumes by 1.5% on average. Its competing phases and elements may have used any of our builds. Put on one zero, their energies agreed within 0.13 meV per atom in nine of ten, but about one magnetic run in fifty ended in another state."}, "notes": ["A learned potential took the relaxation's first steps, and DFT finished it. No distortion of lower symmetry was looked for, except any that an order of spins or orbitals brings, so the crystal may be unstable against one.", "The hull is built from a list of measured and predicted phases of these elements, in the same method. Most of those were relaxed by a learned potential and then loosely by DFT, which in a few left the potential's cell as it was.", "In our tests the cohesive energies of 22 transition metals missed by 0.4 eV per atom on average, and a compound carries its elements' errors in proportion.", "The states at the Fermi level are averaged over about 0.1 eV.", "A label such as Zr1 counts that element's sites, in the structure's order.", "The formation energy is relative to ω-Zr (lower in r²SCAN than its usual form) and tetragonal In.", "Our list of phases has no other structure of this formula, so none was compared."], "caution": "Some of these results are doubtful; see the notes after them.", "values": {"formation_energy_eV_per_atom": -0.379, "energy_above_hull_meV_per_atom": 29, "cohesive_energy_eV_per_atom": 4.61, "band_gap_eV": 0.0, "states_at_fermi_level_per_eV_per_atom": 0.78, "unenhanced_sommerfeld_coefficient_mJ_per_K2_per_mol_of_atoms": 1.83, "density_g_per_cm3": 7.54, "volume_Å3_per_atom": 22.39, "magnetic_order": "antiferromagnetic", "kind_of_order_is_decided_in_this_method": true, "net_moment_μB_per_formula_unit": 0.0, "dimensions_of_bonding": 3, "is_polar": false, "nearest_neighbours_Å": {"Zr–In": 2.94, "Zr–Zr": 3.0}, "neighbours": {"Zr1": "8 Zr (2 at 3.00 and 6 at 3.47 Å) and 6 In at 3.16 Å", "Zr2": "7 In at 2.94 to 3.08 Å and 4 Zr at 3.47 Å", "In1": "6 Zr at 2.98 Å and 2 In at 3.00 Å", "In2": "9 Zr at 2.94 to 3.16 Å"}, "lowest_mixture_of_other_formulas": [{"formula": "ZrIn", "space_group": "P4/mmm", "share_of_atoms": 0.556, "formation_energy_eV_per_atom": -0.434, "structure_is_from": "the Materials Project"}, {"formula": "Zr5In3", "space_group": "I4/mcm", "share_of_atoms": 0.444, "formation_energy_eV_per_atom": -0.375, "structure_is_by_analogy": true}], "energy_above_that_mixture_meV_per_atom": 29}, "structure": {"cell": {"a": 8.809, "c": 5.997}, "sites": [["Zr", "4d", "1/3", "2/3", 0], ["Zr", "6g", 0.2929, 0, 0.25], ["In", "2b", 0, 0, 0], ["In", "6g", 0.6269, 0, 0.25]], "relaxed_in": "r²SCAN", "before_relaxation": {"source": "a calculated one from the Alexandria database", "space_group": "P6_3/mcm", "cell": {"a": 8.83, "c": 6.012}, "sites": [["Zr", "4d", "1/3", "2/3", 0], ["Zr", "6g", 0.2968, 0, 0.25], ["In", "2b", 0, 0, 0], ["In", "6g", 0.6293, 0, 0.25]]}}, "notes_on_the_results": {"notes": ["The relaxed crystal is itself among the listed phases, one built by analogy with a form of Zr₅Ga₄.", "DFT often gives a metal weak moments that the real one lacks, so this one's may not be real.", "In its magnetic order, a distortion shifts atoms by up to 0.01 Å, which is averaged out in the structure that is given."]}, "run_times": {"relaxation_and_ground_state": ["The learned potential PET-MAD, first guess at the structure, which DFT may not use (18 atoms): 20 s on 4 vCPUs (AMD EPYC).", "r²SCAN single point, 4 runs (18 atoms): from 14 s (96 k-points, light settings) to 55 s (96 k-points, spin-polarised, light settings) on 4 vCPUs (Intel Xeon), summing to 2.2 min.", "r²SCAN single point, 7 runs: from 12 s (18 atoms, 360 k-points) to 33 s (18 atoms, 96 k-points, spin-polarised, light settings) on 16 vCPUs, summing to 2.7 min.", "r²SCAN relaxation, 4 runs: from 8 s (18 atoms, 175 k-points, 4 steps) to 5.4 min (36 atoms, 100 k-points, spin-polarised, 5 steps) on 16 vCPUs, summing to 13 min.", "r²SCAN single point with band energies (36 atoms, 180 k-points, bands at 48 k-points, spin-polarised): 1.8 min on 16 vCPUs (AMD EPYC).", "Together these used 4.8 vCPU-hours."]}}